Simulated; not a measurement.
{"series": "Capture at the (+1/0) level of Ga_Hf in Hf₀.₅Zr₀.₅O₂ in hafnia's polar orthorhombic form, with Hf and Zr in alternate (001) planes, alone and with a neighbouring defect", "what_changes": "the neighbour", "about": "These values are gathered from the members' own records, and the series may have further members that aren't given here. A pair of members is compared in the methods that have both. The methods disagree on it if two put it in opposite orders, each by more than any stated margin, and it's otherwise too close to tell if one is within that margin. Signs are counted likewise. A percentage is null where the mean size is within the margin. Agreement between methods doesn't show that they're right.", "quantities": [{"quantity": "the level above the valence band, in eV", "methods_and_checks": ["DFT, in supercells of 120 to 224 sites, with the screened hybrid HSE06, r²SCAN with 1/ε∞ of exact exchange (DD-r²SCAN), the middle-range hybrid HISS and plain r²SCAN. Each has its own band edges and its own curves, along the line between the two charges' minima. A small v is a vacancy. HSE06's levels passed their lab check, missing 55 measured ones, mostly in Si, Ge and GaN, by 0.13 eV on average (10% of the gap), while HISS's and r²SCAN's failed it. HSE06's differences within a host missed by 0.14 eV, nearly their own mean size, its only three in oxides were about 0.4 eV too shallow, and no gate oxide or silicon nitride was checked."], "members": [{"member": "Ga_Hf–v_O", "note": "It lies on site 2 of O's 4 kinds (2 Hf and 1 Zr at a mean 2.11 Å in the crystal). 0 is never the stable charge. Its own record has further notes.", "HSE06": 4.11, "DD-r²SCAN": 4.47, "HISS": 4.81, "r²SCAN": 3.24}, {"member": "Ga_Hf–H_i", "note": "Its own record has further notes. It's outside the gap in r²SCAN. The search for starts, in HSE06 or r²SCAN, met a state well under its own lowest Ga_Hf–H_i(+1), at this charge or another, in which the host had rearranged further or another defect had formed. That state wasn't taken as a start.", "HSE06": 0.57, "DD-r²SCAN": 0.93, "HISS": 1.05, "r²SCAN": -0.07}, {"member": "Ga_Hf–N_O", "note": "It lies on site 2 of O's 4 kinds (2 Hf and 1 Zr at a mean 2.11 Å in the crystal). 0 is never the stable charge. Its own record has further notes. In Ga_Hf–N_O(+1), N has left its site.", "HSE06": 2.65, "HISS": 3.26, "r²SCAN": 1.86}, {"member": "F_O–Ga_Hf", "note": "It lies on site 2 of O's 4 kinds (2 Hf and 1 Zr at a mean 2.11 Å in the crystal). Its own record has further notes. It's outside the gap in r²SCAN. The search for starts, in HSE06 or r²SCAN, met a state well under its own lowest F_O–Ga_Hf(+1), at this charge or another, in which the host had rearranged further or another defect had formed. That state wasn't taken as a start.", "HSE06": 0.66, "HISS": 1.22, "r²SCAN": -0.03}, {"member": "Ga_Hf–Mg_Hf", "note": "0 is never the stable charge. Its own record has further notes.", "HSE06": 1.52, "DD-r²SCAN": 1.67, "HISS": 2.06, "r²SCAN": 0.45}, {"member": "Al_Zr–Ga_Hf", "HSE06": 0.83, "DD-r²SCAN": 1.26, "HISS": 1.38, "r²SCAN": 0.19}, {"member": "Ga_Hf–Si_Hf", "note": "Its own record has further notes. It's outside the gap in r²SCAN. The search for starts, in HSE06 or r²SCAN, met a state well under its own lowest Ga_Hf–Si_Hf(+1), at this charge or another, in which the host had rearranged further or another defect had formed. That state wasn't taken as a start. The search for starts, in HSE06 or r²SCAN, met a state well under its own lowest Ga_Hf–Si_Hf(0), at this charge or another, in which the host had rearranged further or another defect had formed. That state wasn't taken as a start.", "HSE06": 0.61, "DD-r²SCAN": 1.06, "HISS": 1.18, "r²SCAN": -0.05}, {"member": "Ga_Hf–Ti_Hf", "note": "Its own record has further notes. It's outside the gap in r²SCAN. The search for starts, in HSE06 or r²SCAN, met a state well under its own lowest Ga_Hf–Ti_Hf(+1), at this charge or another, in which the host had rearranged further or another defect had formed. That state wasn't taken as a start. The search for starts, in HSE06 or r²SCAN, met a state well under its own lowest Ga_Hf–Ti_Hf(0), at this charge or another, in which the host had rearranged further or another defect had formed. That state wasn't taken as a start.", "HSE06": 0.64, "DD-r²SCAN": 1.07, "HISS": 1.2, "r²SCAN": -0.05}, {"member": "Ga_Hf–Ga_Hf", "note": "Its own record has further notes. It's outside the gap in r²SCAN. The search for starts, in HSE06 or r²SCAN, met a state well under its own lowest Ga_Hf–Ga_Hf(+1), at this charge or another, in which the host had rearranged further or another defect had formed. That state wasn't taken as a start.", "HSE06": 0.63, "DD-r²SCAN": 1.07, "HISS": 1.2, "r²SCAN": -0.06}, {"member": "Ga_Hf–Y_Zr", "note": "Its own record has further notes. It's outside the gap in r²SCAN. The search for starts, in HSE06 or r²SCAN, met a state well under its own lowest Ga_Hf–Y_Zr(+1), at this charge or another, in which the host had rearranged further or another defect had formed. That state wasn't taken as a start.", "HSE06": 0.52, "DD-r²SCAN": 0.88, "HISS": 0.98, "r²SCAN": -0.08}, {"member": "Ga_Hf–La_Hf", "note": "Its own record has further notes. It's outside the gap in r²SCAN. The search for starts, in HSE06 or r²SCAN, met a state well under its own lowest Ga_Hf–La_Hf(+1), at this charge or another, in which the host had rearranged further or another defect had formed. That state wasn't taken as a start.", "DD-r²SCAN": 0.92, "HISS": 0.99, "r²SCAN": -0.03}, {"member": "Ga_Hf–Ta_Hf", "note": "Its own record has further notes. The search for starts, in HSE06 or r²SCAN, met a state well under its own lowest Ga_Hf–Ta_Hf(+1), at this charge or another, in which the host had rearranged further or another defect had formed. That state wasn't taken as a start.", "HSE06": 0.73, "HISS": 1.28, "r²SCAN": 0.11}, {"member": "Ga_Hf–W_Hf", "HSE06": 3.34, "DD-r²SCAN": 3.61, "HISS": 3.7, "r²SCAN": 2.72}]}, {"quantity": "the mean of the two charges' relaxation energies, in eV", "methods_and_checks": ["DFT, in supercells of 120 to 224 sites, with the screened hybrid HSE06, r²SCAN with 1/ε∞ of exact exchange (DD-r²SCAN), the middle-range hybrid HISS and plain r²SCAN. Each has its own band edges and its own curves, along the line between the two charges' minima. A small v is a vacancy. These missed their lab check: 20 in HSE06, mostly in GaN, were too large by 0.17 eV on average (53% of their mean), as an offset and not a factor, though changes within a host were good to 28%."], "members": [{"member": "Ga_Hf–v_O", "note": "It lies on site 2 of O's 4 kinds (2 Hf and 1 Zr at a mean 2.11 Å in the crystal). 0 is never the stable charge. Its own record has further notes.", "HSE06": 1.31, "DD-r²SCAN": 1.36, "HISS": 1.46, "r²SCAN": 1.22}, {"member": "Ga_Hf–H_i", "note": "Its own record has further notes. HSE06's, DD-r²SCAN's, HISS's and r²SCAN's rest on an extended curve.", "HSE06": 1.43, "DD-r²SCAN": 1.45, "HISS": 1.51}, {"member": "Ga_Hf–N_O", "note": "It lies on site 2 of O's 4 kinds (2 Hf and 1 Zr at a mean 2.11 Å in the crystal). 0 is never the stable charge. Its own record has further notes. In Ga_Hf–N_O(+1), N has left its site.", "HSE06": 1.3, "HISS": 1.39, "r²SCAN": 1.22}, {"member": "F_O–Ga_Hf", "note": "It lies on site 2 of O's 4 kinds (2 Hf and 1 Zr at a mean 2.11 Å in the crystal). Its own record has further notes. HSE06's, DD-r²SCAN's and r²SCAN's rest on an extended curve.", "HSE06": 1.3, "DD-r²SCAN": 1.41, "HISS": 1.54}, {"member": "Ga_Hf–Mg_Hf", "note": "0 is never the stable charge. Its own record has further notes. HSE06's and DD-r²SCAN's rest on an extended curve. In r²SCAN the relaxation energy of Ga_Hf–Mg_Hf(+1) is from a calculated point that the curves leave out, where the carrier has partly spread.", "HSE06": 3.27, "DD-r²SCAN": 3.37, "HISS": 3.82}, {"member": "Al_Zr–Ga_Hf", "note": "HSE06's, DD-r²SCAN's and r²SCAN's rest on an extended curve.", "HSE06": 1.38, "DD-r²SCAN": 1.49, "HISS": 1.61, "r²SCAN": 1.11}, {"member": "Ga_Hf–Si_Hf", "note": "Its own record has further notes. HSE06's and r²SCAN's rest on an extended curve.", "HSE06": 1.31, "DD-r²SCAN": 1.36, "HISS": 1.5}, {"member": "Ga_Hf–Ti_Hf", "note": "Its own record has further notes. HSE06's, DD-r²SCAN's and r²SCAN's rest on an extended curve.", "HSE06": 1.25, "HISS": 1.48, "r²SCAN": 0.9}, {"member": "Ga_Hf–Ga_Hf", "note": "Its own record has further notes. HSE06's, DD-r²SCAN's and r²SCAN's rest on an extended curve.", "HSE06": 1.3, "DD-r²SCAN": 1.41, "HISS": 1.54}, {"member": "Ga_Hf–Y_Zr", "note": "Its own record has further notes. HSE06's, DD-r²SCAN's and r²SCAN's rest on an extended curve.", "HSE06": 1.19, "DD-r²SCAN": 1.24, "HISS": 1.36}, {"member": "Ga_Hf–La_Hf", "note": "Its own record has further notes. HSE06's, DD-r²SCAN's and r²SCAN's rest on an extended curve.", "HSE06": 1.3, "DD-r²SCAN": 1.28, "HISS": 1.38}, {"member": "Ga_Hf–Ta_Hf", "note": "Its own record has further notes. HSE06's, DD-r²SCAN's and r²SCAN's rest on an extended curve.", "HSE06": 1.28, "DD-r²SCAN": 1.39, "HISS": 1.52, "r²SCAN": 0.96}, {"member": "Ga_Hf–W_Hf", "HSE06": 0.98, "DD-r²SCAN": 1.02, "HISS": 1.08, "r²SCAN": 0.88}]}, {"quantity": "the classical barrier to capturing an electron, in eV, where the level is in the gap and the curves give one under 2.5", "methods_and_checks": ["DFT, in supercells of 120 to 224 sites, with the screened hybrid HSE06, r²SCAN with 1/ε∞ of exact exchange (DD-r²SCAN), the middle-range hybrid HISS and plain r²SCAN. Each has its own band edges and its own curves, along the line between the two charges' minima. A small v is a vacancy. These missed their lab check: half of 16 in HSE06 were 0.12 to 2.3 eV where the measured activation energy is under 0.09, so a high one doesn't show that the real capture is slow."], "members": [{"member": "Ga_Hf–v_O", "note": "It lies on site 2 of O's 4 kinds (2 Hf and 1 Zr at a mean 2.11 Å in the crystal). 0 is never the stable charge. Its own record has further notes. HSE06's and r²SCAN's rest on an extended curve.", "HSE06": 0.04, "HISS": 0.07, "r²SCAN": 0.01}, {"member": "Ga_Hf–H_i", "note": "Its own record has further notes."}, {"member": "Ga_Hf–N_O", "note": "It lies on site 2 of O's 4 kinds (2 Hf and 1 Zr at a mean 2.11 Å in the crystal). 0 is never the stable charge. Its own record has further notes. In Ga_Hf–N_O(+1), N has left its site."}, {"member": "F_O–Ga_Hf", "note": "It lies on site 2 of O's 4 kinds (2 Hf and 1 Zr at a mean 2.11 Å in the crystal). Its own record has further notes. HSE06's is over 2.5."}, {"member": "Ga_Hf–Mg_Hf", "note": "0 is never the stable charge. Its own record has further notes. HSE06's, DD-r²SCAN's and HISS's rest on an extended curve.", "HSE06": 0.0, "DD-r²SCAN": 0.02, "HISS": 0.0}, {"member": "Al_Zr–Ga_Hf", "note": "HSE06's is over 2.5."}, {"member": "Ga_Hf–Si_Hf", "note": "Its own record has further notes. HSE06's is over 2.5."}, {"member": "Ga_Hf–Ti_Hf", "note": "Its own record has further notes. HSE06's is over 2.5."}, {"member": "Ga_Hf–Ga_Hf", "note": "Its own record has further notes. HSE06's is over 2.5."}, {"member": "Ga_Hf–Y_Zr", "note": "Its own record has further notes."}, {"member": "Ga_Hf–La_Hf", "note": "Its own record has further notes."}, {"member": "Ga_Hf–Ta_Hf", "note": "Its own record has further notes."}, {"member": "Ga_Hf–W_Hf", "note": "HSE06's, DD-r²SCAN's and HISS's rest on an extended curve."}]}, {"quantity": "the classical barrier to capturing a hole, in eV, where the level is in the gap and the curves give one under 2.5", "methods_and_checks": ["DFT, in supercells of 120 to 224 sites, with the screened hybrid HSE06, r²SCAN with 1/ε∞ of exact exchange (DD-r²SCAN), the middle-range hybrid HISS and plain r²SCAN. Each has its own band edges and its own curves, along the line between the two charges' minima. A small v is a vacancy. These missed their lab check: half of 16 in HSE06 were 0.12 to 2.3 eV where the measured activation energy is under 0.09, so a high one doesn't show that the real capture is slow."], "members": [{"member": "Ga_Hf–v_O", "note": "It lies on site 2 of O's 4 kinds (2 Hf and 1 Zr at a mean 2.11 Å in the crystal). 0 is never the stable charge. Its own record has further notes."}, {"member": "Ga_Hf–H_i", "note": "Its own record has further notes. HSE06's, DD-r²SCAN's and HISS's rest on an extended curve.", "DD-r²SCAN": 0.03, "HISS": 0.03}, {"member": "Ga_Hf–N_O", "note": "It lies on site 2 of O's 4 kinds (2 Hf and 1 Zr at a mean 2.11 Å in the crystal). 0 is never the stable charge. Its own record has further notes. In Ga_Hf–N_O(+1), N has left its site."}, {"member": "F_O–Ga_Hf", "note": "It lies on site 2 of O's 4 kinds (2 Hf and 1 Zr at a mean 2.11 Å in the crystal). Its own record has further notes. HSE06's and DD-r²SCAN's rest on an extended curve.", "HSE06": 0.07, "DD-r²SCAN": 0.01, "HISS": 0.02}, {"member": "Ga_Hf–Mg_Hf", "note": "0 is never the stable charge. Its own record has further notes."}, {"member": "Al_Zr–Ga_Hf", "note": "HSE06's, DD-r²SCAN's, HISS's and r²SCAN's rest on an extended curve.", "HSE06": 0.04, "DD-r²SCAN": 0.0, "HISS": 0.01}, {"member": "Ga_Hf–Si_Hf", "note": "Its own record has further notes. HSE06's rests on an extended curve.", "HSE06": 0.08, "DD-r²SCAN": 0.01, "HISS": 0.01}, {"member": "Ga_Hf–Ti_Hf", "note": "Its own record has further notes. HSE06's and DD-r²SCAN's rest on an extended curve.", "HSE06": 0.08, "DD-r²SCAN": 0.01, "HISS": 0.02}, {"member": "Ga_Hf–Ga_Hf", "note": "Its own record has further notes. HSE06's and DD-r²SCAN's rest on an extended curve.", "HSE06": 0.08, "DD-r²SCAN": 0.02, "HISS": 0.02}, {"member": "Ga_Hf–Y_Zr", "note": "Its own record has further notes. HSE06's, DD-r²SCAN's and HISS's rest on an extended curve.", "HSE06": 0.07, "DD-r²SCAN": 0.02, "HISS": 0.02}, {"member": "Ga_Hf–La_Hf", "note": "Its own record has further notes. HSE06's and DD-r²SCAN's rest on an extended curve.", "HSE06": 0.09, "DD-r²SCAN": 0.01, "HISS": 0.02}, {"member": "Ga_Hf–Ta_Hf", "note": "Its own record has further notes. HSE06's, DD-r²SCAN's and r²SCAN's rest on an extended curve.", "HSE06": 0.05, "DD-r²SCAN": 0.01, "HISS": 0.01}, {"member": "Ga_Hf–W_Hf"}]}]}